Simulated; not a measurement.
{"formula": "K2V3Br8", "space_group": "C2/m", "property": "magnetic ordering temperature, exchange couplings and magnons", "method": {"name": "r²SCAN+U+rVV10 (U = 1 eV on V) fit to collinear orders' energies, with a classical Monte Carlo", "program": "The DFT code and UppASD 6.0.2", "known_error": "On oxides and fluorides with a U it was mostly too low, and came within a quarter of the measured ordering temperature for 7 of 9 in our first test but only 1 of 11 in a second, where it gave 0.1 to 2 times the measured one, and it was far too high for a ferromagnetic iodide."}, "notes": ["These values belong to the calculated collinear order, which may well not be the real one, and another order would have others.", "The couplings are from the energies of collinear orders, with the relaxed crystal held. 15 runs were made, in cells of up to 26 atoms. The k-meshes have 12 to 30 points. The order's distortion, which is averaged out of the structure, is left out of these runs too. It lowers the calculated order, so the model can understate that order's stability and its ordering temperature.", "The model leaves out anisotropy, which can hold a collinear order against a small gain.", "The Curie–Weiss temperature is much rougher than an ordering temperature, and can have the wrong sign where couplings compete.", "A coupling's neighbours are the number of such pairs that an atom of its first site has, on average.", "With the same couplings, quantum spins S would have mean-field and Curie–Weiss temperatures (S + 1)/S times as large as these classical ones.", "With a U the couplings and magnons may still be too strong. Classical spins order too low, which can hide that in the temperature.", "An element's sites are numbered as they come in the structure.", "The remaining notes are on the crystal's structure and ground state.", "In our tests on five chlorides and bromides, the gap in r²SCAN with a U was up to 1.5 eV too narrow.", "r²SCAN+U+rVV10 can choose the wrong magnetic order, or give one to a crystal that really has none."], "caution": "Some of these results are doubtful; see the notes after them.", "structure": {"cell": {"a": 15.612, "b": 7.746, "c": 6.791, "beta": 107.12}, "sites": [["K", "4i", 0.2588, 0, 0.8293], ["V", "2a", 0, 0, 0], ["V", "4h", 0, 0.2543, 0.5], ["Br", "4i", 0.0987, 0, 0.3962], ["Br", "4i", 0.3941, 0, 0.5604], ["Br", "8j", 0.0972, 0.2398, 0.8922]], "relaxed_in": "r²SCAN+U+rVV10 (U = 1 eV on V)", "starting_structure": "a calculated one from the Alexandria database"}, "values": {"curie_temperature_K": null, "mean_field_temperature_K": null, "curie_weiss_temperature_K": -5.2, "model_keeps_the_order": false, "magnon_bandwidth_meV": null, "mean_spins_with_what_they_induce_μB": {"V1": 3.0, "V2": 3.0}, "chief_couplings": [{"pair": "V2–V2", "distance_Å": 3.81, "neighbours": 1, "spins": "opposed", "J_meV": -2.18}, {"pair": "V2–V2", "distance_Å": 3.94, "neighbours": 1, "spins": "opposed", "J_meV": -1.99}, {"pair": "V1–V2", "distance_Å": 3.93, "neighbours": 4, "spins": "half opposed", "J_meV": 0.61}, {"pair": "V1–V1", "distance_Å": 6.79, "neighbours": 2, "spins": "parallel", "J_meV": -0.3}]}, "ground_state": {"method": "r²SCAN+U+rVV10", "program": "dft", "energy_above_hull_meV_per_atom": 41, "magnetic_order": "ferrimagnetic", "kind_of_order_is_decided_in_this_method": false}, "notes_on_the_results": {"notes": ["They are fitted to E = −Σ J e·e over pairs of unit vectors, so a positive J favours parallel spins. There are 7 couplings, out to 7.8 Å, which take in those of longer bonds. Of the couplings, 3 are too small to tell from none, and taken as none. The fit misses the energies by 0.09 meV per spin, where those energies span 3.8 meV per spin. So large a misfit could hide weak couplings that matter, so the results are rough.", "All of one atom's couplings add up to: V1 −0.60, V2 +4.17 meV. In such a sum each counts as positive where it favours this order. In the model, parallel spins lie 2.0 meV per spin above this order, with the structure held.", "Cooled in UppASD, the model ends in a spiral or canted state, 0.20 meV per spin below this order. That gain is 13.5% of the cooled state's energy. In that state the V1–V2 pairs at 3.93 Å that are opposed in this order have a mean cosine of 0.00, and the V1–V2 pairs at 3.93 Å that are parallel in this order have a mean cosine of 0.00.", "In a classical Monte Carlo (UppASD) the cooled state orders at 0.31 K, against 16 K in mean field. Since that state isn't the collinear order that was calculated, neither of its temperatures is given as a value. In one direction its order has next to no stiffness, since its layers or chains are hardly coupled or since couplings cancel, and a lone layer or chain of such spins never quite orders. So the Monte Carlo's figure is only an estimate: the temperature at which the order spreads across the finite sample that was simulated, or across one of its layers. Whether and where the real crystal orders would depend on its anisotropy and on quantum fluctuations, which are left out. In a ferrimagnet the Curie–Weiss temperature describes only the susceptibility far above the transition, and says little about the transition itself.", "The remaining notes are on the crystal's structure and ground state.", "In its magnetic order, a distortion shifts atoms by up to 0.01 Å, which is averaged out in the structure that is given."]}, "run_times": {"this_property": ["r²SCAN+U+rVV10 single point, 3 runs (13 atoms, 30 k-points, spin-polarised): 22 to 49 s each on 4 vCPUs (Intel Xeon), summing to 1.8 min.", "r²SCAN+U+rVV10 single point, 12 runs (26 atoms, spin-polarised): from 13 s to 38 s (both of those: 18 k-points) on 16 vCPUs (Intel Xeon), summing to 4.1 min.", "UppASD, classical Heisenberg Monte Carlo temperature scan with the model's ground state (3 spins and 7 couplings per cell, supercells of some thousands of spins): 62 s on 16 vCPUs (AMD EPYC).", "Together these used 90 vCPU-minutes."]}}